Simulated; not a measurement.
{"formula": "KYTe2", "space_group": "R-3m", "property": "lattice thermal conductivity", "of": {"temperature_K": 300}, "method": {"name": "the phonons' Boltzmann equation with three-phonon, four-phonon and isotope scattering, and wave-like tunnelling between branches, on forces from r²SCAN+rVV10", "program": "The DFT code, phono3py 4.13 and FourPhonon 1.3, with our own scripts for the force constants", "known_error": "In our test of r²SCAN near 300 K on 44 crystals that are bonded in three dimensions, it lay typically 13% above single crystals' measured values and 50% above polycrystals', and one in ten was off by a factor of 2."}, "notes": ["The crystal is taken as perfectly ordered, and any mixing of its elements on one kind of site, as in a solid solution, would usually lower the conductivity, and greatly if their masses differ widely.", "The conductivity is a mean over directions, for the perfect lattice as it is at 0 K, whether or not that survives to this temperature.", "The force constants were fitted to the forces in 108 randomly displaced supercells, with Born charges found by perturbation theory with r²SCAN.", "The strongest bonds set the cubic forces' share, which says little of a loosely held atom.", "The carriers' medians are weighted by the heat that each mode carries, and that of the free path needn't be the product of the other two. These medians follow whichever modes still carry the heat, so more scattering can raise them.", "Branches are counted from the lowest at each wavevector.", "The phonons' mesh has 3,969 wavevectors, and a listed mode's share of the heat is that of all its equivalent wavevectors together. The modes nearest Γ also stand for the longer waves that the mesh misses, so their shares, and those of the lowest frequencies, depend on the mesh.", "Tunnelling between branches is in the conductivity, and is left out of the shares of the heat and of the medians.", "The grains' walls are taken to scatter every phonon. The values by axis within one grain include tunnelling.", "Wavevectors q are in the reciprocal axes of the conventional cell.", "The values leave out spin–orbit coupling.", "The remaining notes are on the crystal's structure and ground state.", "The gap in r²SCAN+rVV10 is typically 20 to 30% too narrow, by our tests.", "With spin–orbit coupling a gap in r²SCAN+rVV10 is usually too narrow, so it needn't be nearer the real one than the gap without."], "caution": "Some of these results are doubtful; see the notes after them.", "structure": {"cell": {"a": 4.464, "c": 24.301}, "sites": [["K", "3a", 0, 0, 0], ["Y", "3b", 0, 0, 0.5], ["Te", "6c", 0, 0, 0.2373]], "relaxed_in": "r²SCAN+rVV10", "starting_structure": "a calculated one from the Materials Project"}, "values": {"conductivity_W_per_m_K": 3.6, "conductivity_by_axis_W_per_m_K": {"a": 4.2, "b": 4.2, "c": 2.4}, "isotopically_pure_conductivity_W_per_m_K": 3.7, "conductivity_in_100_nm_grains_W_per_m_K": 2.9, "conductivity_by_axis_within_one_100_nm_grain_W_per_m_K": {"a": 3.4, "b": 3.4, "c": 1.9}, "frequency_below_which_heat_is_carried_in_100_nm_grains_cm-1": {"50%": 61, "90%": 118}, "percent_of_heat_by_the_lowest_three_branches_in_100_nm_grains": 70, "lattice_thermal_diffusivity_mm2_per_s": 3.1, "isochoric_heat_capacity_MJ_per_m3_K": 1.16, "heat_carriers": {"median_free_path_nm": 19, "median_speed_km_per_s": 1.6, "median_lifetime_ps": 12, "percent_of_heat_capacity_that_carries_half_the_heat": 7.5}, "frequency_below_which_heat_is_carried_cm-1": {"50%": 58, "90%": 109}, "percent_of_heat_by_frequency_cm-1": {"0 to 20": 10, "20 to 40": 16, "40 to 60": 28, "60 to 80": 20, "80 to 100": 12, "100 to 120": 6, "120 to 140": 3, "over 140": 5}, "percent_of_heat_by_branch": {"1": 23, "2": 27, "3": 24, "4": 6, "5": 6, "6": 4, "7 to 12": 10}, "modes_that_carry_the_most_heat": [{"branch": 3, "at": "q = (1/21, 0, 0)", "equivalent_wavevectors": 6, "frequency_cm-1": 15, "speed_km_per_s": 3.8, "lifetime_ps": 49, "percent_of_heat": 1.5}, {"branch": 1, "at": "q = (0, 1/21, 1/3)", "equivalent_wavevectors": 6, "frequency_cm-1": 12, "speed_km_per_s": 2.1, "lifetime_ps": 150, "percent_of_heat": 1.3}, {"branch": 2, "at": "q = (1/21, 0, 1/3)", "equivalent_wavevectors": 6, "frequency_cm-1": 12, "speed_km_per_s": 2.1, "lifetime_ps": 130, "percent_of_heat": 1.2}, {"branch": 2, "at": "q = (1/21, 0, 0)", "equivalent_wavevectors": 6, "frequency_cm-1": 9, "speed_km_per_s": 2.4, "lifetime_ps": 61, "percent_of_heat": 0.7}, {"branch": 3, "at": "q = (0, 0, 1/3)", "equivalent_wavevectors": 2, "frequency_cm-1": 15, "speed_km_per_s": 3.2, "lifetime_ps": 74, "percent_of_heat": 0.7}, {"branch": 2, "at": "q = (1/21, 1/21, 1/3)", "equivalent_wavevectors": 12, "frequency_cm-1": 18, "speed_km_per_s": 2.5, "lifetime_ps": 29, "percent_of_heat": 0.6}, {"branch": 1, "at": "q = (1/21, 0, 1/3)", "equivalent_wavevectors": 6, "frequency_cm-1": 11, "speed_km_per_s": 1.8, "lifetime_ps": 86, "percent_of_heat": 0.6}, {"branch": 2, "at": "q = (2/21, 0, 1/3)", "equivalent_wavevectors": 6, "frequency_cm-1": 17, "speed_km_per_s": 1.8, "lifetime_ps": 120, "percent_of_heat": 0.6}], "heat_capacity_weighted_anharmonic_linewidth_percent_of_frequency": 1.3, "cubic_forces_at_classical_thermal_displacements_percent_of_harmonic": 22, "four_phonon_percent_of_heat_carrying_phonons_scattering": 11, "tunnelling_percent_of_conductivity": 2}, "ground_state": {"method": "r²SCAN+rVV10", "program": "dft", "energy_above_hull_meV_per_atom": 0, "magnetic_order": "none"}, "notes_on_the_results": {"notes": ["The conductivity would be 16% higher without four-phonon scattering, and 1% lower in the relaxation-time approximation.", "Our own correction for the longest sound waves, which phono3py's mesh samples poorly, gives 3% of the conductivity.", "By the fitted force constants, the lowest optical mode at Γ is 94 cm⁻¹, moving the atoms mostly perpendicular to c, with 100% of its kinetic energy on Te; and the lowest mode of the waves that double the cell, at q = (0, 0, 3/2), is 34 cm⁻¹, moving the atoms mostly perpendicular to c, with 70% of its kinetic energy on Te and 30% on Y. Under 40 cm⁻¹ the fit can be off by tens of cm⁻¹, and can hide a weak instability. A mode can be low because its atoms are heavy, so these shares needn't show which atom is held most loosely.", "A separate calculation of its harmonic spectrum, by frozen waves, found no imaginary mode at its own wavevectors."]}, "run_times": {"this_property": ["Drawing of randomly displaced supercells: 1 s on 4 vCPUs (AMD EPYC).", "r²SCAN+rVV10 single point, 58 runs: from 9 s (32 atoms, 6 k-points) to 22 s (32 atoms, 18 k-points) on 16 vCPUs (AMD EPYC), summing to 12 min.", "r²SCAN+rVV10 single point, 54 runs: from 10 s (16 atoms, 2×2×2 k-mesh) to 31 s (24 atoms, 2×2×2 k-mesh) on 4 vCPUs (AMD EPYC), summing to 18 min.", "r²SCAN DFPT permittivity and Born charges with their ground state (4 atoms, 108 k-points, 500-point k-mesh for the density and further k-points of its own for the field's response): 81 s on 4 vCPUs (AMD EPYC).", "phono3py and FourPhonon, phonon Boltzmann transport with three-phonon scattering and randomly sampled four-phonon processes, after a fit of force constants to given forces (4 atoms, 3,969 three-phonon q-points): 3.6 min on 16 vCPUs (AMD EPYC).", "Together these used 5.5 vCPU-hours."]}}